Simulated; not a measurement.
{"formula": "Ba2Zn7In", "space_group": "P-4m2", "property": "optical response and colour of a metal", "method": {"name": "r²SCAN", "program": "dft", "known_error": "In our tests on 21 metals, its reflectance near 633 nm missed the measured one by 4 percentage points in the median, but by 19 to 28 in copper, TiN and AuAl₂, and in an earlier test by 38 in VN."}, "notes": ["The spectrum is that of independent particles, without local fields or spin–orbit coupling. The free electrons' damping isn't calculated, but taken as 0.1 eV. The transitions between bands are smeared by 0.1 eV, and their lifetimes, which would smooth peaks and dips, are left out.", "A reflectance is a flat surface's at normal incidence, and the colour is that of its mirror reflection in daylight. They and ε are means over polarisations. The film is free-standing and has that mean ε, and the sunlight is AM1.5G. The sphere is far smaller than the wavelength, and a value for a range is a mean over photon energy. The dip is the lowest clear local minimum from 390 to 750 nm, and its place is only rough.", "The lowest plasmon is taken as the first energy at which ε₁ rises through zero with an ε₂ under 2, or under 5 if that zero is sharp. The strongest peak of energy loss can lie far higher. Over 8 eV ε₁ often grazes zero, so the plasmon can be many eV wide, and another zero could have counted. Its energy hasn't been tested against measurement."], "structure": {"cell": {"a": 4.524, "c": 11.132}, "sites": [["Ba", "2g", 0, 0.5, 0.2412], ["Zn", "1a", 0, 0, 0], ["Zn", "1b", 0.5, 0.5, 0], ["Zn", "1c", 0.5, 0.5, 0.5], ["Zn", "2g", 0, 0.5, 0.6378], ["Zn", "2g", 0, 0.5, 0.884], ["In", "1d", 0, 0, 0.5]], "relaxed_in": "r²SCAN", "starting_structure": "a calculated one from the Alexandria database"}, "values": {"unscreened_plasma_energy_of_free_electrons_eV": 4.57, "least_unscreened_plasma_energy_over_polarisations_eV": 3.84, "polarisation_of_plasmon_and_onset": "across c", "lowest_plasmon_eV": 10.11, "interband_onset_eV": null, "reflectance_percent": {"450 nm": 53, "550 nm": 66, "633 nm": 66, "650 nm": 66}, "permittivity_at_633_nm": {"ε1": -11, "ε2": 20}, "dip_in_reflectance": {"wavelength_nm": 720, "reflectance_percent": 62}, "interband_ε2": {"0.5 eV": 59, "0.75 eV": 35, "1 eV": 35, "1.25 eV": 27, "1.5 eV": 23, "2 eV": 18, "3 eV": 9.2, "5 eV": 4.1}, "plasmonic_quality_−ε1/ε2_at_633_nm": 0.56, "colour_CIELAB": {"L*": 84, "a*": -1, "b*": 11, "C*": 11}, "sunlight_absorbed_by_an_opaque_piece_percent": 34, "daylight_through_a_10_nm_film_percent": 29, "width_of_hyperbolic_range_eV": 0.0, "absorption_of_a_small_sphere_in_water_um2_per_um3": {"400 to 700 nm": 21, "700 to 1350 nm": 5.1}, "mean_interband_ε2_from_800_to_2500_nm": 33}, "ground_state": {"method": "r²SCAN", "program": "dft", "energy_above_hull_meV_per_atom": 83, "magnetic_order": "none"}, "notes_on_the_results": {"notes": ["The free electrons' plasma energy is 4.57 eV (4.9 across c and 3.8 along c). The plasmon is given for light polarised across c, where the crystal conducts best. With the transitions between bands, the lowest plasmon lies at 10.11 eV, where that polarisation's ε₁ rises through zero and ε₂, with the free electrons' part, is 0.64.", "For light polarised across c, the ε₂ of the transitions between bands is already over 1 at 0.3 eV, the lowest energy that is looked at, so no onset is given. A clear window, in which it stays under 1 just above the plasmon, is looked for only where the plasmon lies under 5 eV.", "The absorption of a small sphere of it in water has no strong, clear peak between 0.5 and 5 eV, but rises to 138 μm² per μm³ by 5 eV. The sphere's plasmon needs ε₁ near −3.5 and a small ε₂.", "From 2.91 eV to 3.43 eV, ε₁ is negative for one polarisation and positive for another. But to count as hyperbolic it has to be larger in size than ε₂ in both, and no such range is 0.05 eV wide. Within that stretch it comes nearest at 3.24 eV, where ε is −5.7 + 9.0i across c and 3.4 + 9.7i along c."]}, "run_times": {"this_property": ["r²SCAN single point with independent-particle optics (10 atoms, 256 k-points, 128-point k-mesh for the optics, 137 bands, k·p interpolation between the k-points): 1.8 min on 4 vCPUs (AMD EPYC)."]}}